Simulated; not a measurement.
{"formula": "K3NdSm2O6", "space_group": "C2/m", "property": "relaxed structure and formation energy", "method": {"name": "r²SCAN", "program": "our DFT code", "known_error": "On compounds of trivalent lanthanides with 4f in the core in our tests, it missed measured volumes by 1.5% and five formation enthalpies by 0.1 eV per atom on average. Its competing phases and elements may have used any of our builds. Put on one zero, their energies agreed within 0.13 meV per atom in nine of ten, but about one magnetic run in fifty ended in another state."}, "notes": ["A learned potential took the relaxation's first steps, and DFT finished it. No distortion of lower symmetry was looked for, except any that an order of spins or orbitals brings, so the crystal may be unstable against one.", "The hull is built from a list of measured and predicted phases of these elements, in the same method. Most of those were relaxed by a learned potential and then loosely by DFT, which in a few left the potential's cell as it was.", "A label such as K1 counts that element's sites, in the structure's order.", "The formation energy is relative to bcc K, double hcp Nd, rhombohedral Sm and O₂ molecules.", "Our list of phases has no other structure of this formula, so none was compared.", "Nd and Sm are calculated as trivalent, with their 4f electrons held in the core, so those moments and levels are left out. Their PAW files are pslibrary's, regenerated with an added f projector that was set by agreement with VASP.", "Holding 4f in the core leaves false steps in formation energy from one lanthanide to the next. In our tests against measurement, and relative to La₂O₃, the sesquioxides in plain r²SCAN are bound too weakly by 0.4 eV for each Pr, 0.25 for Nd and 0.1 for Sm, and too strongly by up to 0.1 for Tb to Er and 0.2 for Tm. Gd's and Lu's, with 4f in the valence, are 0.15 and 0.2 too weak on that scale. The steps are smaller in alloys. The energy above the hull mostly cancels these steps. A frozen 4f shell overstates the lanthanides' contraction. In our r²SCAN tests against measured cells, insulators' volumes were typically 2% too large with Pr or Nd and 1 to 2% too small with Dy to Tm, against 0.5% too large with Y, La or Lu. Sm's empty 4f level may really lie below the conduction band, and narrow the gap.", "The gap in r²SCAN is usually too narrow, unless a real 4f level lies inside it."], "values": {"formation_energy_eV_per_atom": -2.885, "energy_above_hull_meV_per_atom": 1, "band_gap_eV": 4.2, "gap_is_direct": false, "least_direct_gap_eV": 4.29, "density_g_per_cm3": 5.27, "volume_Å3_per_atom": 17.29, "magnetic_order_without_4f_moments": "none", "dimensions_of_bonding": 3, "is_polar": false, "nearest_neighbours_Å": {"Sm–O": 2.37, "Nd–O": 2.41, "K–O": 2.8}, "neighbours": {"K1": "6 O (2 at 2.80 and 4 at 2.83 Å) [KO₆ octahedron, angles 78 to 102°]", "K2": "6 O (2 at 2.80, 2 at 2.83 and 2 at 2.84 Å) [KO₆ octahedron, angles 78 to 102°]", "Nd": "6 O at 2.41 Å [NdO₆ octahedron, angles 82 to 98°]", "Sm": "6 O (2 at 2.37 and 4 at 2.38 Å) [SmO₆ octahedron, angles 82 to 97°]", "O1": "2 Sm at 2.38 Å, 1 Nd at 2.41 Å and 3 K (1 at 2.80 and 2 at 2.84 Å)", "O2": "2 Sm at 2.37 and 2.38 Å, 1 Nd at 2.41 Å and 3 K (1 at 2.80 and 2 at 2.83 Å)"}, "shortest_distances_of_other_pairs_Å": {"K–K": 3.57, "Sm–Sm": 3.58, "Nd–Sm": 3.58, "K–Sm": 3.73, "K–Nd": 3.74}, "lowest_mixture_of_other_formulas": [{"formula": "KSmO2", "space_group": "R-3m", "share_of_atoms": 0.667, "formation_energy_eV_per_atom": -2.912, "structure_is_from": "the Materials Project"}, {"formula": "KNdO2", "space_group": "R-3m", "share_of_atoms": 0.333, "formation_energy_eV_per_atom": -2.833, "structure_is_from": "the Materials Project"}], "energy_above_that_mixture_meV_per_atom": 1}, "structure": {"cell": {"a": 6.201, "b": 10.741, "c": 6.565, "beta": 108.35}, "sites": [["K", "2a", 0, 0, 0], ["K", "4g", 0, 0.3326, 0], ["Nd", "2d", 0, 0.5, 0.5], ["Sm", "4h", 0, 0.1667, 0.5], ["O", "4i", 0.2263, 0, 0.6916], ["O", "8j", 0.2326, 0.3312, 0.6913]], "relaxed_in": "r²SCAN", "before_relaxation": {"source": "a calculated one from the Alexandria database", "space_group": "C2/m", "cell": {"a": 6.247, "b": 10.821, "c": 6.635, "beta": 108.3}, "sites": [["K", "2a", 0, 0, 0], ["K", "4g", 0, 0.3327, 0], ["Nd", "2d", 0, 0.5, 0.5], ["Sm", "4h", 0, 0.1667, 0.5], ["O", "4i", 0.2264, 0, 0.6899], ["O", "8j", 0.2318, 0.3315, 0.6897]]}}, "notes_on_the_results": {"notes": ["Through its 6 O, Nd shares edges with 6 Sm. Through its 6 O, Sm shares edges with 3 Nd and 3 Sm. That count leaves out K.", "No moments survive from a start with parallel spins.", "The band gap is indirect, from Γ to the zone-boundary point k = (0, 1, 0). The least direct gap lies at the zone-boundary point k = (0.5, 0.5, −0.5). Here k is in the reciprocal axes of the conventional cell."]}, "run_times": {"relaxation_and_ground_state": ["The learned potential PET-OMat, first guess at the structure, which DFT may not use (12 atoms): 11 s on 4 vCPUs (AMD EPYC).", "Our DFT code, r²SCAN single point, 2 runs (12 atoms): 21 s (45 k-points, spin-polarised) and 27 s (192 k-points) on 4 vCPUs (Intel Xeon).", "Our DFT code, r²SCAN relaxation (12 atoms, 45 k-points, 5 steps): 22 s on 4 vCPUs (Intel Xeon).", "Our DFT code, r²SCAN single point with band energies (12 atoms, 45 k-points, bands at 118 k-points): 12 s on 16 vCPUs (Intel Xeon).", "Our DFT code, r²SCAN single point with band energies, 2 runs (12 atoms, 45 k-points): 16 s (bands at 27 k-points) and 24 s (bands at 64 k-points) on 4 vCPUs (Intel Xeon).", "Together these used 11 vCPU-minutes."]}}